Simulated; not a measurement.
{"formula": "RbNiCoCl6", "space_group": "P312", "property": "relaxed structure and formation energy", "method": {"name": "r²SCAN+U+rVV10 (U = 2.4 eV on Ni and 2.3 eV on Co)", "program": "dft", "known_error": "On oxides and halides with a U in our tests, it missed measured formation enthalpies by 0.03 eV per atom and volumes by 2% on average. Its competing phases and elements may have used any of our builds. Put on one zero, their energies agreed within 0.13 meV per atom in nine of ten, but about one magnetic run in fifty ended in another state."}, "notes": ["A learned potential took the relaxation's first steps, and DFT finished it. No distortion of lower symmetry was looked for, except any that an order of spins or orbitals brings, so the crystal may be unstable against one.", "The hull is built from a list of measured and predicted phases of these elements, in the same method. Most of those were relaxed by a learned potential and then loosely by DFT, which in a few left the potential's cell as it was.", "The energies of the metals with a U, and of O₂, F₂ and Cl₂, each have a shift that is fitted to measured formation enthalpies.", "The formation energy is relative to bcc Rb, Ni's fitted energy, Co's fitted energy and Cl₂'s fitted energy.", "Our list of phases has no other structure of this formula, so none was compared.", "In our tests on five chlorides and bromides, the gap in r²SCAN with a U was up to 1.5 eV too narrow.", "r²SCAN+U+rVV10 can choose the wrong magnetic order, or give one to a crystal that really has none."], "caution": "Some of these results are doubtful; see the notes after them.", "values": {"formation_energy_eV_per_atom": -1.148, "energy_above_hull_meV_per_atom": 84, "band_gap_eV": 2.18, "gap_is_direct": false, "least_direct_gap_eV": 2.24, "density_g_per_cm3": 2.98, "volume_Å3_per_atom": 25.78, "magnetic_order": "ferromagnetic", "kind_of_order_is_decided_in_this_method": false, "net_moment_μB_per_formula_unit": 2.0, "dimensions_of_bonding": 3, "is_polar": false, "nearest_neighbours_Å": {"Co–Cl": 2.27, "Ni–Cl": 2.39, "Rb–Cl": 3.22}, "neighbours": {"Rb": "6 Cl at 3.22 Å", "Ni": "6 Cl at 2.39 Å [NiCl₆ octahedron, angles 81 to 94°]", "Co": "6 Cl at 2.27 Å [CoCl₆ octahedron, angles 86 to 94°]", "Cl": "1 Co at 2.27 Å, 1 Ni at 2.39 Å (Co–Cl–Ni 97°) and 1 Rb at 3.22 Å"}, "shortest_distances_of_other_pairs_Å": {"Ni–Co": 3.49}, "lowest_mixture_of_other_formulas": [{"formula": "CoCl2", "space_group": "R-3m", "share_of_atoms": 0.333, "formation_energy_eV_per_atom": -1.06, "structure_is_from": "the Materials Project"}, {"formula": "RbNiCl3", "space_group": "P6_3/mmc", "share_of_atoms": 0.278, "formation_energy_eV_per_atom": -1.567, "structure_is_from": "the Materials Project"}, {"formula": "RbCl3", "space_group": "Pnma", "share_of_atoms": 0.222, "formation_energy_eV_per_atom": -1.216, "structure_is_by_analogy": true}, {"formula": "NiCl2", "space_group": "R-3m", "share_of_atoms": 0.167, "formation_energy_eV_per_atom": -1.039, "structure_is_from": "the Materials Project"}], "energy_above_that_mixture_meV_per_atom": 84}, "structure": {"cell": {"a": 6.042, "c": 7.34}, "sites": [["Rb", "1a", 0, 0, 0], ["Ni", "1d", "1/3", "2/3", 0.5], ["Co", "1f", "2/3", "1/3", 0.5], ["Cl", "6l", 0.3712, 0.0152, 0.6789]], "relaxed_in": "r²SCAN+U+rVV10 (U = 2.4 eV on Ni and 2.3 eV on Co)", "before_relaxation": {"source": "a calculated one from the Alexandria database", "space_group": "P312", "cell": {"a": 6.104, "c": 7.446}, "sites": [["Rb", "1a", 0, 0, 0], ["Ni", "1d", "1/3", "2/3", 0.5], ["Co", "1f", "2/3", "1/3", 0.5], ["Cl", "6l", 0.3764, 0.016, 0.6739]]}}, "notes_on_the_results": {"notes": ["The lowest orders that were compared lie within 1 meV per magnetic atom of each other, so in this method the crystal would order only below about 10 K, if at all, unless other pairs of spins couple more strongly.", "Through its 6 Cl, Ni shares edges with 3 Co. Through its 6 Cl, Co shares edges with 3 Ni. That count leaves out Rb.", "The magnetic order is undecided, since the lowest states are too close to rank with confidence.", "Occupations of the d shells' natural orbitals, out of 1 for each spin, with U = 2.3 eV on Co and 2.4 eV on Ni: Ni, majority 1.00 × 5 and minority 1.00 × 3, 0.17 × 2; Co, 1.00 × 2, 0.99, 0.36 × 2 in both spins.", "The band gap runs from the top of the valence bands at a point near k = (0, 0, 0.11) in the majority spin to the bottom of the conduction bands at L in the other. The least direct gap within one spin lies at a point near k = (0.32, 0.32, 0.07). Here k is in the reciprocal axes of the conventional cell."]}, "run_times": {"relaxation_and_ground_state": ["The learned potential PET-OMat, first guess at the structure, which DFT may not use (9 atoms): 12 s on 4 vCPUs (AMD EPYC).", "r²SCAN+U+rVV10 single point, 7 runs (9 atoms): from 9 s (36 k-points, light settings) to 25 s (36 k-points, spin-polarised) on 4 vCPUs (Intel Xeon), summing to 2.1 min.", "r²SCAN+U+rVV10 single point, 10 runs (spin-polarised, light settings): from 9 s (9 atoms, 135 k-points) to 2.3 min (18 atoms, 72 k-points) on 16 vCPUs, summing to 4.9 min.", "r²SCAN+U+rVV10 search for the lowest filling of the orbitals, 2 runs (9 atoms, 12 k-points, spin-polarised, light settings): 1.9 to 2.9 min each on 4 vCPUs (Intel Xeon).", "r²SCAN+U+rVV10 relaxation, 4 runs (spin-polarised): from 10 s (9 atoms, 48 k-points, 5 steps) to 34 s (18 atoms, 72 k-points, 2 steps) on 16 vCPUs, summing to 76 s.", "r²SCAN+U+rVV10 single point with band energies, 3 runs (9 atoms, 144 k-points, spin-polarised): from 18 s (bands at 21 k-points) to 25 s (bands at 62 k-points) on 16 vCPUs (Intel Xeon), summing to 65 s.", "Together these used 2.4 vCPU-hours."]}}